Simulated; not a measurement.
{"formula": "LiBaPmSe3", "space_group": "P2_1/m", "property": "relaxed structure and formation energy", "method": {"name": "r²SCAN+rVV10", "program": "our DFT code"}, "notes": ["A learned potential took the relaxation's first steps, and DFT finished it. No distortion of lower symmetry was looked for, except any that an order of spins or orbitals brings, so the crystal may be unstable against one.", "The hull is built from a list of measured and predicted phases of these elements, in the same method. Most of those were relaxed by a learned potential and then loosely by DFT, which in a few left the potential's cell as it was.", "The density takes Pm's mass number as 145.", "A label such as Se1 counts that element's sites, in the structure's order.", "Our list of phases has no other structure of this formula, so none was compared.", "Pm is calculated as trivalent, with its 4f electrons held in the core, so their moment and levels are left out. Its PAW file is pslibrary's, regenerated with an added f projector that was set by agreement with VASP.", "Holding 4f in the core leaves false steps in formation energy from one lanthanide to the next. The energy above the hull mostly cancels these steps. A frozen 4f shell overstates the lanthanides' contraction. In our r²SCAN tests against measured cells, insulators' volumes were typically 2% too large with Pr or Nd and 1 to 2% too small with Dy to Tm, against 0.5% too large with Y, La or Lu.", "Promethium has no stable isotope, so this crystal is radioactive.", "The gap in r²SCAN+rVV10 is typically 20 to 30% too narrow, by our tests."], "values": {"formation_energy_eV_per_atom": -2.092, "energy_above_hull_meV_per_atom": 6, "band_gap_eV": 1.68, "gap_is_direct": false, "least_direct_gap_eV": 1.74, "density_g_per_cm3": 5.1, "volume_Å3_per_atom": 28.53, "magnetic_order_without_4f_moments": "none", "dimensions_of_bonding": 3, "is_polar": false, "nearest_neighbours_Å": {"Li–Se": 2.52, "Pm–Se": 2.9, "Ba–Se": 3.3}, "neighbours": {"Li": "4 Se (1 at 2.52, 1 at 2.54 and 2 at 2.55 Å) [LiSe₄ tetrahedron, angles 104 to 114°]", "Ba": "7 Se at 3.30 to 3.39 Å", "Pm": "6 Se (1 at 2.90, 4 at 2.95 and 1 at 2.97 Å) [PmSe₆ octahedron, angles 87 to 95°]", "Se1": "1 Li at 2.52 Å, 2 Pm at 2.95 Å and 3 Ba (1 at 3.34 and 2 at 3.39 Å)", "Se2": "3 Pm (2 at 2.95 and 1 at 2.97 Å) and 2 Ba at 3.30 Å", "Se3": "3 Li (1 at 2.54 and 2 at 2.55 Å), 1 Pm at 2.90 Å and 2 Ba at 3.32 Å"}, "shortest_distances_of_other_pairs_Å": {"Li–Li": 2.91, "Li–Pm": 3.49, "Li–Ba": 3.58}, "lowest_mixture_of_other_formulas": [{"formula": "BaPm2Se4", "space_group": "Pnma", "share_of_atoms": 0.583, "formation_energy_eV_per_atom": -2.303, "structure_is_by_analogy": true}, {"formula": "Li2Se", "space_group": "Fm-3m", "share_of_atoms": 0.25, "formation_energy_eV_per_atom": -1.42, "structure_is_from": "the Materials Project"}, {"formula": "BaSe", "space_group": "Fm-3m", "share_of_atoms": 0.167, "formation_energy_eV_per_atom": -2.395, "structure_is_from": "the Materials Project"}], "energy_above_that_mixture_meV_per_atom": 6}, "structure": {"cell": {"a": 8.904, "b": 4.28, "c": 9.249, "beta": 103.77}, "sites": [["Li", "2e", 0.0854, 0.25, 0.0907], ["Ba", "2e", 0.1878, 0.25, 0.7396], ["Pm", "2e", 0.6697, 0.25, 0.6627], ["Se", "2e", 0.1127, 0.25, 0.3683], ["Se", "2e", 0.5572, 0.25, 0.333], ["Se", "2e", 0.7954, 0.25, 0.9819]], "relaxed_in": "r²SCAN+rVV10", "before_relaxation": {"source": "a calculated one from the Alexandria database", "space_group": "P2_1/m", "cell": {"a": 9.022, "b": 4.316, "c": 9.351, "beta": 104.06}, "sites": [["Li", "2e", 0.085, 0.25, 0.0898], ["Ba", "2e", 0.188, 0.25, 0.739], ["Pm", "2e", 0.6697, 0.25, 0.6632], ["Se", "2e", 0.1144, 0.25, 0.3672], ["Se", "2e", 0.5564, 0.25, 0.3343], ["Se", "2e", 0.7954, 0.25, 0.9821]]}}, "notes_on_the_results": {"notes": ["Through its 4 Se, Li shares edges with 2 Li, 3 Ba and 2 Pm, and corners with 2 Li (Li–Se–Li 114°), 3 Ba and 1 Pm. Through its 7 Se, Ba shares faces with 2 Ba, edges with 3 Li, 2 Ba and 4 Pm, and corners with 3 Li and 6 Pm. Through its 6 Se, Pm shares edges with 2 Li, 4 Ba and 4 Pm, and corners with 1 Li and 6 Ba.", "The formation energy is relative to bcc Li, bcc Ba, double hcp Pm and trigonal Se.", "No moments survive from a start with parallel spins.", "The band gap is indirect, from the zone-boundary point k = (0.5, 0, −0.5) to Γ. The least direct gap lies at Γ. Here k is in the reciprocal axes of the conventional cell."], "on_the_method": {"known_error": "On compounds with a large volume per atom in our tests, it missed measured formation enthalpies by 0.06 eV per atom and volumes by 1.7% on average. Its competing phases and elements may have used any of our builds. Put on one zero, their energies agreed within 0.13 meV per atom in nine of ten, but about one magnetic run in fifty ended in another state."}}, "run_times": {"relaxation_and_ground_state": ["The learned potential PET-OMat, first guess at the structure, which DFT may not use (12 atoms): 11 s on 4 vCPUs (AMD EPYC).", "Our DFT code, r²SCAN+rVV10 single point (12 atoms, 30 k-points, spin-polarised): 10 s on 4 vCPUs (AMD EPYC).", "Our DFT code, r²SCAN+rVV10 single point (12 atoms, 120 k-points): 6 s on 16 vCPUs (AMD EPYC).", "Our DFT code, r²SCAN+rVV10 relaxation (12 atoms, 30 k-points, 5 steps): 5 s on 16 vCPUs (AMD EPYC).", "Our DFT code, r²SCAN+rVV10 single point with band energies (12 atoms, 30 k-points, bands at 84 k-points): 8 s on 16 vCPUs (AMD EPYC).", "Our DFT code, r²SCAN+rVV10 single point with band energies (12 atoms, 30 k-points, bands at 21 k-points): 12 s on 4 vCPUs (AMD EPYC).", "Together these used 7.3 vCPU-minutes."]}}